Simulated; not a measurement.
{"material": "amorphous Ge₃₂Se₆₃S₅", "nominal_atomic_percent": {"Ge": 32.0, "S": 5.0, "Se": 63.0}, "how_its_cells_were_made": "A learned potential (a NEP) cooled 6 melts of about 100 atoms (starting temperature 1200 K) at 0.7 K/ps, under 0.3 GPa, and another, PET-MAD, annealed them. VASP, in r²SCAN+rVV10 without spin, then relaxed each glass's atoms and volume at 0 K. The melts were cooled under a load, which was chosen to bring six trial glasses near their measured densities. So fast a quench leaves more disorder than a real glass has, and the composition may really crystallise or unmix.", "cell": "Number 3 of 6. One cell's values scatter about the glass's.", "atoms_in_the_cell": {"Ge": 32, "S": 5, "Se": 63}, "structure": {"method": "A learned potential's quench, last relaxed in r²SCAN+rVV10 by our DFT code.", "cubic_cell_side_angstrom": 14.626, "positions_angstrom": {"Ge": [[13.28, 6.17, 12.21], [0.99, 4.32, 14.09], [7.82, 0.96, 11.18], [4.35, 2.79, 4.21], [12.23, 1.34, 7.33], [1.11, 4.35, 3.07], [12.36, 12.78, 5.3], [7.66, 14.32, 2.32], [4.7, 9.31, 9.39], [12.77, 2.59, 3.98], [0.69, 12.42, 6.03], [4.13, 5.89, 9.34], [3.71, 5.41, 1.3], [6.29, 6.87, 6.69], [1.17, 4.44, 10.67], [6.02, 14.26, 5.6], [5.47, 0.54, 9.06], [11.5, 0.26, 10.83], [2.49, 12.15, 13.37], [10.71, 1.46, 1.88], [0.29, 10.74, 0.99], [11.15, 7.74, 9.97], [7.24, 6.01, 0.44], [5.86, 12.04, 14.53], [9.59, 7.54, 2.76], [13.67, 13.07, 12.88], [7.36, 9.47, 0.65], [12.65, 4.58, 8.96], [3.44, 12.15, 7.3], [12.26, 9.63, 3.38], [8.39, 8.55, 8.85], [8.02, 2.39, 0.03]], "S": [[5.6, 12.5, 7.0], [2.93, 5.41, 13.82], [5.37, 6.89, 1.32], [7.97, 8.3, 6.66], [0.63, 3.01, 12.3]], "Se": [[7.24, 13.63, 10.08], [13.63, 5.6, 14.49], [5.98, 5.88, 4.62], [12.1, 8.22, 12.09], [9.06, 6.58, 10.02], [2.3, 12.03, 1.11], [1.31, 10.29, 12.36], [2.76, 6.67, 7.54], [6.86, 10.13, 9.76], [4.13, 7.64, 10.95], [13.08, 12.08, 0.36], [4.15, 0.39, 4.36], [13.5, 4.84, 3.6], [1.29, 2.81, 1.26], [2.47, 10.97, 5.48], [10.39, 2.64, 3.94], [0.74, 6.68, 11.21], [0.85, 8.92, 14.21], [10.76, 12.66, 10.68], [5.52, 13.82, 1.41], [13.31, 0.68, 9.34], [11.07, 3.45, 7.56], [9.87, 1.91, 10.5], [4.68, 12.59, 12.53], [11.33, 8.57, 1.49], [7.53, 2.07, 2.4], [10.41, 9.77, 8.99], [13.38, 11.36, 6.92], [6.78, 4.17, 13.65], [6.36, 2.55, 10.31], [2.19, 3.41, 4.96], [11.98, 8.42, 5.41], [11.97, 4.42, 11.23], [6.34, 5.46, 8.59], [10.82, 14.34, 6.29], [8.15, 11.48, 14.26], [3.13, 11.06, 9.41], [3.46, 3.91, 10.37], [5.05, 9.97, 0.72], [1.85, 13.87, 7.55], [12.41, 0.43, 13.02], [1.22, 13.95, 12.54], [8.09, 7.8, 13.78], [8.9, 5.41, 2.01], [9.77, 13.94, 1.36], [14.35, 13.48, 4.18], [10.33, 2.84, 14.59], [6.88, 1.25, 7.04], [12.63, 6.86, 8.34], [11.04, 11.66, 3.69], [6.12, 3.58, 5.62], [2.07, 6.46, 2.62], [12.96, 11.83, 10.96], [10.6, 6.64, 4.69], [7.85, 9.13, 2.97], [4.79, 3.38, 1.93], [7.3, 0.5, 13.43], [14.62, 9.75, 3.12], [13.04, 1.15, 2.09], [4.33, 8.36, 7.07], [0.28, 3.88, 8.56], [7.82, 13.27, 4.41], [14.03, 1.93, 5.92]]}}, "density": {"method": "The volume that VASP's r²SCAN+rVV10 gave after the learned potential's quench.", "known_error": "It was about 4% under the measured density in 32 chalcogenide glasses and films.", "g_per_cm3": 3.96}, "thermal_conductivity": {"method": "Calculated by the harmonic theory of Allen and Feldman, in r²SCAN+rVV10 without spin, by our plane-wave PAW DFT code. That relaxed the cell's atoms again at its volume, to 0.003 eV/Å, and found its force constants by perturbation theory, at 300 eV and Γ. They were interpolated to 4×4×4 wavevectors, with the long-ranged forces of the Born charges. A mode's diffusivity sums its couplings to the others by the heat flux, and we gave that sum's delta function a Gaussian's standard deviation of 0.43 meV, which is four spacings of the lower half of the modes. The modes have Bose–Einstein statistics, and the structure is frozen at every temperature. Anharmonicity, the long free paths of sound waves, any electrons' heat and a film's interfaces are left out.", "known_error": "It usually reads low, and it failed its check on changes. For about 35 chalcogenide glasses and films at room temperature, it gave a median of about 0.75 of the measured value, and 0.6 to 1.15 for eight in ten. Most bulk selenides read about 0.7, as did Ge₂Sb₂Te₅, the best-measured film, while one laboratory's films and two Te-rich glasses mostly read high. It followed the changes among bulk Ge–Ga–Se glasses, but among like tellurides it did worse than assuming none. Other temperatures are unchecked, and many such glasses soften or crystallise below 600 K.", "at_300_k_w_per_m_k": 0.155, "along_x_y_and_z_at_300_k_w_per_m_k": [0.18, 0.139, 0.146], "by_temperature_w_per_m_k": {"100 K": 0.133, "150 K": 0.145, "200 K": 0.15, "250 K": 0.153, "300 K": 0.155, "400 K": 0.157, "500 K": 0.158, "600 K": 0.158}}, "dielectric_response": {"method": "Perturbation theory in r²SCAN+rVV10 by our DFT code, on one shifted k-point, with the ions' part from the harmonic modes at Γ. One soft mode can dominate that part in a cell.", "known_error": "These weren't checked against measurements, and defect levels in a quenched cell's gap can inflate them. In 99 chalcogenide cells the electronic constant was a median 6% above that of a method in VASP, and the static one 9%.", "electronic_dielectric_constant": 5.71, "static_dielectric_constant": 8.03, "mean_born_charges_e": {"Ge": 2.38, "S": -1.6, "Se": -1.08}}, "run_times": ["r²SCAN+rVV10 relaxation, perturbation theory with a field and Allen–Feldman sums in our DFT code (100 atoms): 1,196 s on 16 vCPUs (AMD EPYC)."]}